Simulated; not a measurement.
{"material": "AlN with Zn on 16.7% of the cation sites and Ta on 8.33% of the cation sites, stress-free", "wanted": "its permittivity, stiffness and piezoelectric constants", "series": ["AlN with 8 X on cation sites and 4 Ta on cation sites, in a cell of 48 formula units, stress-free: the element X changes", "AlN with 8 Zn on cation sites and 4 X on cation sites, in a cell of 48 formula units, stress-free: the element X changes", "AlN with 2n Zn on cation sites and n Ta on cation sites, in a cell of 48 formula units, stress-free: the number n changes"], "method": "Plane-wave PAW DFT in our DFT code, at 0 K, in a neutral periodic cell of 48 formula units, Al36Zn8Ta4N48, with a smooth cutoff centred at 570 eV (510 in HSE06). Structures were searched with the learned potential PET-MAD, and relaxed on the forces of r²SCAN+rVV10. The cations are in one fixed quasi-random arrangement. The cell's a and c are relaxed, and it keeps its hexagonal shape. Values in r²SCAN, PBEsol, LDA and HSE06 are each relaxed again in that functional, on its own lattice. Gaps are between the last filled and the first empty level on four k-points that include Γ, after a search for lower electronic states. Optical permittivities and Born charges are by perturbation theory, on k-points that our DFT code refines. The ions' harmonic response, the stiffness and the Berry phases are by finite differences on the k-point (¼, ¼, ¼), and in HSE06 on those four points.", "definitions": "Permittivities are relative and at fixed strain, stiffnesses are at fixed field, and piezoelectric constants are the proper ones. All are those of one domain, with no part from moving walls, hopping defects or a change of phase. Axis 3 is c, from a cation to the anion that it bonds along c, and the tensors are averaged about it. d33f = e33/C33 and e31f = e31 − e33·C13/C33 are a clamped film's, kt² = e33²/(e33² + ε₀·ε33·C33), and the sound speed is the longitudinal one at open circuit. The effective polar frequency is that at which one vibration with all the Born charges' strength would give the ions' part of the permittivity. The shifts are means along axis 3, for a field or a strain along it, and linearity is tested only there. Coordinations are Hoppe's effective ones.", "known_errors": ["Mean errors of r²SCAN+rVV10 against measurements at room temperature, with marks that were set beforehand: undoped wurtzites' stiffness, 5% on 15 values (mark 10%); undoped wurtzites' piezoelectric constants, 17% on 6 values (mark 20%); undoped wurtzites' static permittivity, 8% on 5 values (mark 15%); AlScN's stiffness, 5% on 14 values (mark 10%) and 8% on 6 changes with doping (mark 50%); AlScN's piezoelectric constants e, 10% on 11 values (mark 20%) and 22% on 2 changes with doping (mark 50%); AlScN's piezoelectric constants d, 13% on 7 values (mark 30%); d33 in wurtzite alloys other than AlScN, 57% on 4 values (mark 30%), which misses; their gain in d33, 37% on 6 changes with doping (mark 50%); AlN alloys' coupling, 36% on 7 values (mark 30%) and 65% on 2 changes with doping (mark 50%), which misses; AlN alloys' sound speed, 6% on 5 values (mark 7%) and 20% on 3 changes with doping (mark 50%); AlN alloys' static permittivity, 19% on 8 values (mark 20%); wurtzites' optical permittivity, 12% on 11 values (mark 10%) and 37% on 5 changes with doping (mark 50%), which misses.", "For AlN and its alloys alone, the sizes were off by these amounts: static permittivity −35 to +15% (9 values); constants e −13 to +24% (14 values); constants d −22 to +28% (9 values); coupling −4 to +94% (7 values); stiffness −16 to +14% (19 values); optical permittivity −6 to −3% (3 values).", "Most alloys' measured values are films' or resonators', and laboratories differ by up to about half, so that error may not all be the method's. Strained films, GaN's piezoelectric constants and hosts other than AlN, GaN and ZnO weren't checked against measurements.", "Against denser k-meshes, in three alloys, the semilocal permittivities, stiffnesses and e33 moved by 0.2% at most, and the shears' e by under 2%.", "In 8 polar cells VASP, along our DFT code's patterns of shifts, differed on average by 12.6% in the ions' part of ε33, 1.2% in e33 and 0.3% in C33.", "In 12 nitride alloys, the standard deviation between two or three quasi-random arrangements was 0 to 8% in e33, 1 to 12% in d33f and 0 to 5% in ε33."], "phases": {"wurtzite": {"static_permittivity_33": {"r²SCAN+rVV10": 10.72, "r²SCAN": 10.76, "PBEsol": 11.53, "LDA": 11.24, "HSE06": 10.67}, "static_permittivity_11": {"r²SCAN+rVV10": 8.95, "r²SCAN": 8.99, "PBEsol": 9.55, "LDA": 9.32, "HSE06": 8.86}, "optical_permittivity_33": {"r²SCAN+rVV10": 5.11, "r²SCAN": 5.08, "PBEsol": 5.61, "LDA": 5.53, "HSE06": 4.88}, "optical_permittivity_11": {"r²SCAN+rVV10": 4.83, "r²SCAN": 4.81, "PBEsol": 5.27, "LDA": 5.2, "HSE06": 4.64}, "e33_C_per_m2": {"r²SCAN+rVV10": 1.55, "r²SCAN": 1.49, "PBEsol": 1.63, "LDA": 1.71, "HSE06": 1.55}, "e31_C_per_m2": {"r²SCAN+rVV10": -0.51, "r²SCAN": -0.48, "PBEsol": -0.54, "LDA": -0.57, "HSE06": -0.49}, "e15_C_per_m2": {"r²SCAN+rVV10": -0.27, "r²SCAN": -0.25, "PBEsol": -0.29, "LDA": -0.31, "HSE06": -0.26}, "d33_pm_per_V": {"r²SCAN+rVV10": 6.6, "r²SCAN": 6.2, "PBEsol": 7.7, "LDA": 7.8, "HSE06": 6.7}, "d31_pm_per_V": {"r²SCAN+rVV10": -2.6, "r²SCAN": -2.4, "PBEsol": -3.0, "LDA": -3.1, "HSE06": -2.6}, "d15_pm_per_V": {"r²SCAN+rVV10": -2.7, "r²SCAN": -2.5, "PBEsol": -3.2, "LDA": -3.3, "HSE06": -2.6}, "d33f_pm_per_V": {"r²SCAN+rVV10": 4.79, "r²SCAN": 4.6, "PBEsol": 5.44, "LDA": 5.45, "HSE06": 4.87}, "e31f_C_per_m2": {"r²SCAN+rVV10": -1.05, "r²SCAN": -0.98, "PBEsol": -1.15, "LDA": -1.22, "HSE06": -1.04}, "thickness_coupling_kt2_percent": {"r²SCAN+rVV10": 7.3, "r²SCAN": 6.7, "PBEsol": 8.0, "LDA": 8.6, "HSE06": 7.4}, "C33_GPa": {"r²SCAN+rVV10": 324, "r²SCAN": 323, "PBEsol": 300, "LDA": 314, "HSE06": 318}, "C11_GPa": {"r²SCAN+rVV10": 349, "r²SCAN": 347, "PBEsol": 326, "LDA": 343, "HSE06": 348}, "C12_GPa": {"r²SCAN+rVV10": 139, "r²SCAN": 135, "PBEsol": 134, "LDA": 143, "HSE06": 137}, "C13_GPa": {"r²SCAN+rVV10": 113, "r²SCAN": 110, "PBEsol": 112, "LDA": 119, "HSE06": 112}, "C44_GPa": {"r²SCAN+rVV10": 100, "r²SCAN": 100, "PBEsol": 91, "LDA": 94, "HSE06": 101}, "sound_speed_along_c_km_per_s": {"r²SCAN+rVV10": 8.73, "r²SCAN": 8.71, "PBEsol": 8.45, "LDA": 8.57, "HSE06": 8.67}, "gap_eV": {"r²SCAN+rVV10": 1.84, "r²SCAN": 1.86, "PBEsol": 1.54, "LDA": 1.5, "HSE06": 2.8}, "lattice_constants_A": {"r²SCAN+rVV10": [3.16, 5.041], "r²SCAN": [3.165, 5.051], "PBEsol": [3.166, 5.047], "LDA": [3.14, 5.005], "HSE06": [3.165, 5.04]}, "what_explains_them_in_r²SCAN+rVV10": {"c_over_a": 1.595, "mean_u": 0.3816, "least_and_most_buckling_of_a_column_A": [0.46, 0.69], "volume_per_cation_site_A3": 21.8, "density_g_per_cm3": 4.587, "by_element": {"Al": {"coordination": 3.9, "bond_A": 1.891, "bader_charge_e": 2.5, "born_charge_11_33_e": [2.62, 2.75], "shift_against_N_pm_per_MV_per_cm": 0.23, "shift_against_N_pm_per_percent_of_strain": 0.94}, "Zn": {"coordination": 3.9, "bond_A": 2.022, "bader_charge_e": 1.11, "born_charge_11_33_e": [1.81, 1.99], "shift_against_N_pm_per_MV_per_cm": 0.28, "shift_against_N_pm_per_percent_of_strain": 1.13}, "Ta": {"coordination": 3.9, "bond_A": 1.943, "bader_charge_e": 2.51, "born_charge_11_33_e": [3.7, 4.4], "shift_against_N_pm_per_MV_per_cm": 0.25, "shift_against_N_pm_per_percent_of_strain": 1.66}, "N": {"coordination": 3.9, "bond_A": 1.913, "bader_charge_e": -2.27, "born_charge_11_33_e": [-2.58, -2.76]}}, "largest_shear_stress_that_the_held_shape_leaves_GPa": 0.7, "effective_polar_frequency_11_33_per_cm": [617, 565], "ions'_part_of_the_permittivity_33": {"linear": 5.61, "between fields of ±1 MV/cm": 5.62}, "with_the_ions_clamped": {"e33_C_per_m2": -0.6, "C33_GPa": 450}, "ions'_part_of_e33_C_per_m2": {"linear": 2.15, "between strains of ±0.5%": 2.15}}}}, "changes": {"from": "AlN, stress-free", "the wurtzite phase's static permittivity along c": {"r²SCAN+rVV10": 1.57, "r²SCAN": 1.59, "PBEsol": 1.74, "LDA": 1.71, "HSE06": 1.52, "methods_agree_on_the_sign": "yes"}, "the wurtzite phase's e33, in C/m²": {"r²SCAN+rVV10": 0.04, "r²SCAN": 0.03, "PBEsol": 0.04, "LDA": 0.07, "HSE06": 0.02, "methods_agree_on_the_sign": "yes"}, "the wurtzite phase's d33 with its plane clamped, in pm/V": {"r²SCAN+rVV10": 0.87, "r²SCAN": 0.79, "PBEsol": 0.96, "LDA": 1.02, "HSE06": 0.85, "methods_agree_on_the_sign": "yes"}, "the wurtzite phase's thickness coupling kt², in %": {"r²SCAN+rVV10": 0.5, "r²SCAN": 0.3, "PBEsol": 0.4, "LDA": 0.7, "HSE06": 0.3, "methods_agree_on_the_sign": "yes"}, "the wurtzite phase's C33, in GPa": {"r²SCAN+rVV10": -60, "r²SCAN": -61, "PBEsol": -54, "LDA": -57, "HSE06": -63, "methods_agree_on_the_sign": "yes"}}, "r²SCAN+rVV10_structure_of_the_wurtzite_phase": {"cell_A": [[9.48, 0.0, 0.0], [0.0, 10.947, 0.0], [0.0, 0.0, 10.083]], "fractional_positions": {"Al": "0.9990 0.0014 0.9981; 0.1620 0.2492 0.0008; 0.9972 0.1661 0.2475; 0.1577 0.4112 0.2509; 0.9984 0.0025 0.4996; 0.1602 0.2521 0.4930; 0.9928 0.1665 0.7519; 0.1564 0.4171 0.7543; 0.9973 0.4989 0.0000; 0.0010 0.6621 0.2532; 0.1641 0.9258 0.2545; 0.9967 0.4978 0.5020; 0.1578 0.7554 0.4969; 0.9927 0.6635 0.7508; 0.1596 0.9212 0.7550; 0.3321 0.1681 0.2559; 0.5019 0.4075 0.2524; 0.5043 0.2501 0.4908; 0.3326 0.4900 0.9986; 0.5062 0.7536 0.9910; 0.5009 0.9315 0.2563; 0.5041 0.7557 0.5000; 0.5074 0.9202 0.7525; 0.8308 0.2480 0.9989; 0.6689 0.1649 0.2508; 0.6700 0.0008 0.4983; 0.8335 0.2503 0.4994; 0.6736 0.1649 0.7499; 0.8331 0.4153 0.7498; 0.6682 0.4968 0.9936; 0.8401 0.7526 0.9909; 0.8359 0.9248 0.2517; 0.6695 0.4936 0.5063; 0.8387 0.7545 0.5028; 0.6755 0.6652 0.7532; 0.8346 0.9191 0.7519", "Zn": "0.1548 0.7560 0.9954; 0.3341 0.9965 0.0036; 0.5081 0.2478 0.0046; 0.3319 0.9997 0.4939; 0.5087 0.4147 0.7586; 0.3321 0.4873 0.4986; 0.6685 0.0012 0.0003; 0.8417 0.4092 0.2545", "Ta": "0.3329 0.1674 0.7415; 0.3289 0.6665 0.2483; 0.3319 0.6674 0.7529; 0.6716 0.6680 0.2447", "N": "0.0002 0.0008 0.1893; 0.1653 0.2483 0.1896; 0.9976 0.1660 0.4379; 0.1528 0.4142 0.4360; 0.9987 0.0032 0.6880; 0.1570 0.2542 0.6863; 0.9994 0.1683 0.9393; 0.1636 0.4155 0.9419; 0.0096 0.5063 0.1860; 0.1626 0.7533 0.2026; 0.9975 0.6650 0.4418; 0.1529 0.9138 0.4395; 0.9987 0.5005 0.6912; 0.1596 0.7520 0.6888; 0.9906 0.6580 0.9348; 0.1572 0.9230 0.9357; 0.3319 0.0021 0.2064; 0.4999 0.2455 0.2063; 0.3301 0.1795 0.4453; 0.5119 0.4159 0.4379; 0.3335 0.9926 0.6990; 0.5075 0.2429 0.6817; 0.3239 0.1759 0.9283; 0.5006 0.4253 0.9535; 0.3304 0.4945 0.1934; 0.4986 0.7571 0.1866; 0.3335 0.6788 0.4396; 0.5122 0.9119 0.4403; 0.3193 0.5032 0.6998; 0.5070 0.7476 0.6879; 0.3415 0.6597 0.9457; 0.5005 0.9071 0.9323; 0.6686 0.9984 0.2032; 0.8326 0.2401 0.1860; 0.6706 0.1654 0.4416; 0.8329 0.4166 0.4525; 0.6699 0.9988 0.6873; 0.8348 0.2509 0.6883; 0.6764 0.1699 0.9304; 0.8338 0.4156 0.9404; 0.6578 0.5044 0.1870; 0.8421 0.7523 0.1882; 0.6688 0.6660 0.4385; 0.8355 0.9155 0.4407; 0.6769 0.5070 0.6908; 0.8335 0.7521 0.6892; 0.6708 0.6673 0.9454; 0.8452 0.9114 0.9360"}}, "run_times": ["one phase's search with PET-MAD, and its r²SCAN+rVV10 relaxations in our DFT code, 2 runs (96 atoms): 96 to 134 s each on 8 vCPUs (AMD EPYC).", "r²SCAN+rVV10 relaxations and responses to fields and strains, for 1 phase, in our DFT code (96 atoms): 91 s on one H200.", "the phases relaxed again in r²SCAN, in our DFT code, with steps from PET-MAD (96 atoms): 51 s on 8 vCPUs (AMD EPYC).", "r²SCAN relaxations and responses to fields and strains, for 1 phase, in our DFT code (96 atoms): 40 s on one H200.", "the phases relaxed again in PBEsol, in our DFT code, with steps from PET-MAD (96 atoms): 52 s on 8 vCPUs (AMD EPYC).", "PBEsol relaxations and responses to fields and strains, for 1 phase, in our DFT code (96 atoms): 37 s on one H200.", "the phases relaxed again in LDA, in our DFT code, with steps from PET-MAD (96 atoms): 38 s on 8 vCPUs (AMD EPYC).", "LDA relaxations and responses to fields and strains, for 1 phase, in our DFT code (96 atoms): 31 s on one H200.", "HSE06 relaxations and responses to fields and strains, for 1 phase, in our DFT code (96 atoms): 135 s on one H200."]}